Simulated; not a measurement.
{"formula": "Ni3Rh4Si", "space_group": "I4/mmm", "property": "orbital make-up of the electronic states", "method": {"name": "r²SCAN, with Löwdin's projections of the states", "program": "our DFT code", "known_error": "In our tests on 61 crystals, our DFT code and VASP agreed within 0.05 eV on a centre and 1 point on a share nine times in ten, but another choice of orbitals often changes a share by 10 to 60% of itself, and typically moves a centre by 0.1 eV, or by 0.3 for an early metal's d and 0.7 for a metal's p."}, "notes": ["Our DFT code projects the states on free atoms' orbitals, made orthogonal by Löwdin's method, and our own script averages over energy, so counts and shares are approximate.", "A shell's centre is the mean energy of the middle 80% of its filled states, over all its element's atoms, and its marks are the means around their 10% and 90% points. Its count includes its share of the bonds, so a formally empty shell has one too.", "Energies are from the Fermi level, and states are counted down to −12 eV, or −17 for Si 3p. A shell may have gaps between its marks, so its centre is a mean and needn't be a level. Weight in a distant band can pull a mark far out, and the centre too.", "Densities of states are of both spins, and are converged to about 5%, except beside narrow peaks and in dips. Those at the Fermi level are averaged over about 0.1 eV, so beside a steep edge they take in its tail.", "The rest of the states lies in shells that aren't named, such as most elements' outer s, or in no orbital, as between the atoms. Most metals' empty p shells aren't projected on, so their neighbours' counts and shares take in part of that weight.", "The remaining notes are on the crystal's structure and ground state.", "r²SCAN can give a metal moments that are too large, or that the real one lacks, and can choose the wrong order."], "caution": "The crystal's structure or ground state is in some doubt; see the notes after the results.", "structure": {"cell": {"a": 4.007, "c": 12.357}, "sites": [["Ni", "2a", 0, 0, 0], ["Ni", "4e", 0, 0, 0.2471], ["Rh", "8g", 0, 0.5, 0.1197], ["Si", "2b", 0, 0, 0.5]], "relaxed_in": "r²SCAN", "starting_structure": "a calculated one from the Alexandria database"}, "values": {"filled_shells": {"Ni 3d": {"electrons_per_atom": 8.7, "centre_eV": -2.17, "lower_mark_eV": -4.4, "upper_mark_eV": -0.7}, "Rh 4d": {"electrons_per_atom": 8.4, "centre_eV": -3.05, "lower_mark_eV": -5.4, "upper_mark_eV": -0.8}, "Si 3p": {"electrons_per_atom": 2.7, "centre_eV": -4.96, "lower_mark_eV": -6.8, "upper_mark_eV": -1.6}}, "states_at_the_fermi_level_per_eV_per_atom": 0.83, "mean_states_per_eV_per_atom_in_ranges_from_the_fermi_level": {"−1.5 to 0 eV": 1.58, "−0.3 to 0 eV": 0.86, "0 to 0.3 eV": 0.93, "0 to 1.5 eV": 0.63}, "shares_at_the_fermi_level_percent": {"Rh 4d": 51, "Ni 3d": 41, "Si 3p": 1, "the rest": 6}, "states_at_the_fermi_level_per_eV_per_atom_of_its_element": {"Ni 3d": 0.9, "Rh 4d": 0.85, "Si 3p": 0.08}}, "ground_state": {"method": "r²SCAN", "program": "our DFT code", "energy_above_hull_meV_per_atom": 68, "magnetic_order": "ferrimagnetic", "kind_of_order_is_decided_in_this_method": false}, "notes_on_the_results": {"notes": ["Within 1.5 eV of the Fermi level the density of states, per eV and atom and averaged over about 0.1 eV, is highest (2.34) at −0.95 eV. It stays above half of that from −2.48 to −0.53 eV, which reaches beyond those 1.5 eV. Within 1.5 eV of the Fermi level it is lowest (0.27) at +0.90 eV.", "The remaining notes are on the crystal's structure and ground state.", "The magnetic order is undecided, since the lowest states are too close to rank with confidence."]}, "run_times": {"this_property": ["Our DFT code, r²SCAN single point with density of states (8 atoms, 9×9×9 k-mesh, 17×17×17 k-mesh for the density of states, spin-polarised): 43 s on 16 vCPUs (Intel Xeon)."]}}